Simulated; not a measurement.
{"formula": "SrO", "space_group": "Fm-3m", "property": "point defect", "of": {"defect": "N on O's site"}, "method": {"name": "r²SCAN supercell at one k-point, searched from several starting structures in PBEsol, relaxed in VASP, given its energies by single points in our DFT code, corrected for its size, and set against HSE06's band edges", "program": "VASP 6.6.1 for the supercells' structures, with our DFT code for their energies, our DFT code for the band edges and the permittivity, and pydefect 0.10.1 for the correction", "known_error": "Twenty-four acceptors' levels were 0.26 eV from measured ones on average, and mostly too deep; formation energies were 0.5 eV off for Schottky and Frenkel pairs, nearly all in halides, and a like calculation of neutral oxygen vacancies was 0.8 eV off. All those tests but the oxygen vacancies' had VASP's energies for the supercells, and not our DFT code's. The cells weren't relaxed again in our DFT code, which would usually change the energies only slightly. A capture's relaxation and emission peak are more sensitive to that."}, "notes": ["Charges from +1 to −1 were calculated, in a supercell of 54 atoms whose images lie 10.9 Å apart. There, at one mean-value k-point, away from Γ, VASP relaxed seven defect structures with PBEsol, and then, with r²SCAN, the best at each charge that the defect held. A relaxation stops, often at its first step in the second functional, once it is predicted to gain under 4 meV more in the first or 8 meV in the second, and that gain is counted. One that runs out of steps may have up to 50 meV left. The size correction (after Kumagai and Oba) uses a static permittivity of 17.0.", "Each charge's spin was chosen in PBEsol, at a k-point that splits degenerate levels, so a higher one may be the true one. Only the nearest neighbours are listed, so longer bonds may be left out. HSE06 often makes so wide a gap too narrow, by a few tenths of an eV or, in the widest, by over 2 eV, so levels may lie further from one edge or both than is given, and one just inside the true gap may be missed. The edges' error also passes into the formation energies of charged states, and of those with a shallow or localised carrier.", "The remaining notes are on the crystal's structure and ground state.", "The gap in r²SCAN is typically 20 to 30% too narrow, by our tests."], "caution": "The crystal's structure or ground state is in some doubt; see the notes after the results.", "values": {"host_band_gap_eV": 4.8, "stable_charges": [1, 0, -1], "transition_levels": [{"charges": "+1/0", "above_valence_band_eV": 1.2, "below_conduction_band_eV": 3.6}, {"charges": "0/-1", "above_valence_band_eV": 2.6, "below_conduction_band_eV": 2.19}], "formation_energy_with_fermi_level_at_valence_band_top_eV": {"+1": -0.04, "0": 1.16, "-1": 3.76}, "formation_energy_with_fermi_level_in_mid_gap_eV": 1.16, "growth_for_these_energies": {"favours_the_defect": "most", "chemical_potentials_from_elements_at_0_K_eV": {"N": -1.03, "O": -5.44}, "in_equilibrium_with": ["N₂ gas at 1000 K and 1 bar", "solid Sr₂N from the Materials Project"]}, "unpaired_electrons": {"+1": 2, "0": 1, "-1": 0}, "capture_of_a_carrier": {"charge_before": -1, "captures": "hole", "zero_phonon_line_eV": 2.6, "relaxation_energy_eV": 0.82, "mean_phonon_energy_meV": 41, "huang_rhys_factor": 20.1, "classical_barrier_to_nonradiative_capture_eV": 0.97, "emission_peak_if_radiative_eV": 1.78, "emission_width_at_300_K_eV": 0.53}}, "structure": {"cell": {"a": 5.16}, "sites": [["Sr", "4a", 0, 0, 0], ["O", "4b", 0.5, 0.5, 0.5]], "relaxed_in": "r²SCAN", "starting_structure": "a measured one from the Crystallography Open Database"}, "ground_state": {"method": "r²SCAN", "program": "our DFT code", "energy_above_hull_meV_per_atom": 0, "magnetic_order": "none"}, "notes_on_the_results": {"notes": ["Aligned by the mean electrostatic potential, HSE06's valence-band top lies 0.74 eV below r²SCAN's, and its conduction-band bottom 0.31 eV above r²SCAN's, whose gap is 3.75 eV with the supercell's settings. Unless it is said below, a deep level stays put while those edges move, so its depth changes by that edge's shift.", "The formation energies and levels are from single points in our DFT code with r²SCAN, at the same k-point, on the structures that VASP relaxed: the perfect cell's and the defect's at charges of +1, 0 and −1. The elements' energies are our DFT code's too, as the chemical potentials are. The structures, the spins, the orbitals that decide which states count and the relaxation that follows a capture are VASP's. So are r²SCAN's own gap and band edges above, and the energy by which the perfect crystal traps a carrier, which therefore compares only roughly with the energies here.", "At a charge of −1, it has 6 Sr at 2.55 Å, where O had 6 Sr at 2.58 Å. At a charge of 0, with one unpaired electron and 82% of the atoms' spin on one N, it has 6 Sr at 2.57 to 2.64 Å, where O had 6 Sr at 2.58 Å. At a charge of +1, with two unpaired electrons and 78% of the atoms' spin on one N, it has 6 Sr at 2.70 Å, where O had 6 Sr at 2.58 Å.", "At a charge of −1 the defect can capture a hole from the valence-band top, which frees 2.60 eV. The atoms then move, by 1.9 amu^½ Å in mass-weighted distance, and give 0.82 eV to phonons, so the emission peaks at 1.78 eV. Of that relaxation, 0.46 eV is the correction for the cell's size, mostly for the ions' polarisation beyond it. The motion and its forces are only those within the cell. By the forces that set off that motion, the phonons' mean energy is 41 meV, and so the Huang–Rhys factor is 20. That makes the band 0.43 eV wide at half its height in the cold, and 0.53 eV at 300 K. The two states' parabolas cross 0.97 eV up, which is the classical barrier to capture without light. Any error in HSE06's gap passes into these energies. Stiff modes rule the phonons' mean energy, so the Huang–Rhys factor is a lower bound. The hole is taken from its band's edge, though by this method it first traps itself in this crystal, by 0.36 eV, which would lower the zero-phonon line by as much. In our tests in GaN, this method's emission peaks were 0.15 to 0.9 eV too low.", "N₂ and O₂ are taken as no richer than at 1000 K and 1 bar, and all else is at 0 K. With the Fermi level less than 0.04 eV above the valence-band top, or less than 1.04 eV below the conduction-band bottom, its energy is below zero, so it would form until it had pushed the Fermi level back.", "The remaining notes are on the crystal's structure and ground state.", "Learned potentials relaxed some other structures of this formula and put them higher, and DFT didn't calculate them, so one may still be lower."]}, "run_times": {"this_property": ["Our DFT code, r²SCAN single point, 5 runs: from 2 s (2 atoms, 7×7×7 k-mesh) to 3.7 min (54 atoms, 1 k-point, spin-polarised, charged cell) on 4 vCPUs, summing to 7.8 min.", "Our DFT code, HSE06 single point with band energies (2 atoms, 5×5×5 k-mesh, bands at 2 k-points): 4 s on 16 vCPUs (AMD EPYC).", "Our DFT code, r²SCAN single point with band energies (2 atoms, 8×8×8 k-mesh, bands at 4 k-points): 2 s on 4 vCPUs (AMD EPYC).", "Our DFT code, r²SCAN DFPT Γ-point phonons, permittivity and Born charges with their ground state (2 atoms, 7×7×7 k-mesh, 7×7×7 k-mesh for the density and further k-points of its own for the field's response): 7 s on 4 vCPUs (AMD EPYC).", "pydefect, finite-size charge corrections, 8 runs: 2 to 5 s each on 4 vCPUs, summing to 20 s.", "Its runs, timed or not, include those on the perfect crystal, and any on an element, but not those behind its hull of competing phases."]}}